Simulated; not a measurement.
{"formula": "C", "space_group": "Fd-3m", "property": "a dopant's or impurity's charge states, levels and formation energy", "of": {"defect": "interstitial H"}, "series": ["Guests between the atoms in C (Fd-3m)", "H between the atoms in different crystals"], "results": {"r²SCAN": {"method": {"name": "r²SCAN supercell at one k-point, searched from several starting structures in PBEsol, corrected for its size, and set against HSE06's band edges, with the energies of the states that are stable or nearly so from a larger supercell of 280 atoms", "program": "VASP 6.6.1 for the supercells and the alignment of the band edges, and our DFT code for the host's permittivities, gap in HSE06 and competing phases, with our own scripts for the search, the relaxations and the size correction", "known_error": "As it's run here, this method wasn't tested against measurement for this sort of defect. Formation energies were checked only for 8 interstitial 3d metals in Si, and were 0.43 eV (16%) from measured ones on average, and mostly too low.", "formation_energies": "They are VASP's, all lowered by 0.01 eV, which is our DFT code's difference from it on single points at a charge of 0, each with its own elements. That is because VASP's PAW files here are lighter."}, "values": {"host_band_gap_in_HSE06_eV": 5.3, "stable_charges": [1, 0, -1], "transition_levels": [{"charges": "+1/0", "above_valence_band_eV": 1.52, "below_conduction_band_eV": 3.78}, {"charges": "0/-1", "above_valence_band_eV": 3.94, "below_conduction_band_eV": 1.36}], "formation_energy_with_fermi_level_at_valence_band_top_eV": {"+1": 4.14, "0": 5.66, "-1": 9.6}, "formation_energy_with_fermi_level_in_mid_gap_eV": 5.66, "growth_for_these_energies": {"favours_the_defect": "most", "chemical_potentials_from_elements_at_0_K_eV": {"H": -0.71}, "in_equilibrium_with": ["H₂ gas at 1000 K and 1 bar"]}, "unpaired_electrons": {"+1": 0, "0": 1, "-1": 0}}, "bader_charges": {"method": "Bader's partition of r²SCAN's density in our DFT code, on VASP's structures and spins, in units of e. They are usually much smaller than formal charges.", "by_the_cell's_charge": {"+1": {"guest": 0.02, "nearest_neighbours": [{"element": "C", "count": 2, "mean_charge": -0.06, "in_the_perfect_crystal": 0.0}]}, "0": {"guest": 0.1, "nearest_neighbours": [{"element": "C", "count": 2, "mean_charge": -0.11, "in_the_perfect_crystal": 0.0}]}, "−1": {"guest": 0.24, "nearest_neighbours": [{"element": "C", "count": 2, "mean_charge": -0.19, "in_the_perfect_crystal": 0.0}]}}}, "second_code": {"method": "Our DFT code repeated the stable states in r²SCAN as single points on VASP's structures and spins, with its own PAW files and its own energies of the elements. It then searched each for a lower electronic state, with the spin free and the atoms held. The structures, the band edges, any change in a larger supercell and any hydrogen-like estimate are taken from the first calculation, so those aren't checked.", "levels_above_valence_band": {"(+1/0)": {"VASP_eV": 1.52, "dft_eV": 1.54, "difference_as_percent_of_the_gap": 0.4}, "(0/−1)": {"VASP_eV": 3.94, "dft_eV": 3.95, "difference_as_percent_of_the_gap": 0.3}}, "formation_energy_from_the_elements_in_mid_gap": {"VASP_eV": 4.96, "dft_eV": 4.95, "difference_as_percent": -0.1}, "search_by_charge": {"+1": "It found no state more than 0.05 eV lower.", "0": "It found no state more than 0.05 eV lower.", "−1": "It found no state more than 0.05 eV lower."}}, "g0w0": {"method": "Our DFT code ran G₀W₀ from r²SCAN, without spin–orbit coupling, on the host's own cell, with a k-mesh of 6×6×6, and on the defect's closed shells, with the supercell's 128 sites and one k-point. A closed shell's quasiparticle gives the level with the atoms held, and our own code corrects that for the cell's size, taking its charge as a point. VASP's energy of the relaxation that follows is added where an electron leaves, and subtracted where one arrives. A level that takes several electrons at once is the mean of its steps. These levels weren't converged in the cell's size or checked against measurements, and a d or f level can depend strongly on the functional from which G₀W₀ starts.", "host's_gap_eV": 5.78, "levels": {"(+1/0)": {"r²SCAN's_level_as_percent_of_HSE06's_gap": 29, "G₀W₀'s_level_above_its_valence_band_eV": 1.83, "as_percent_of_its_gap": 32, "steps": [{"from_charge": 1, "to_charge": 0, "change_in_a_larger_supercell_eV": -0.1}]}, "(0/−1)": {"r²SCAN's_level_as_percent_of_HSE06's_gap": 74, "G₀W₀'s_level_above_its_valence_band_eV": 4.29, "as_percent_of_its_gap": 74, "steps": [{"from_charge": -1, "to_charge": 0, "change_in_a_larger_supercell_eV": -0.05}]}}}}, "HSE06": {"method": {"name": "HSE06 supercell at one k-point, with the atoms relaxed from where r²SCAN left them after a search in PBEsol, and corrected for its size, with r²SCAN's changes of energy in a larger supercell of 280 atoms", "program": "Our DFT code, after the semilocal runs in VASP 6.6.1, with our own scripts for the search, the relaxations and the size correction", "known_error": "As it's run here, this method wasn't tested against measurement for this sort of defect."}, "values": {"host_band_gap_eV": 5.3, "stable_charges": [1, 0, -1], "transition_levels": [{"charges": "+1/0", "above_valence_band_eV": 1.54, "below_conduction_band_eV": 3.75}, {"charges": "0/-1", "above_valence_band_eV": 3.91, "below_conduction_band_eV": 1.39}], "capture_of_a_carrier": {"charge_before": 1, "captures": "electron", "zero_phonon_line_eV": 3.75, "mean_phonon_energy_meV": 108, "huang_rhys_factor": 11.9, "classical_barrier_to_nonradiative_capture_eV": 1.18, "emission_peak_if_radiative_eV": 2.47, "emission_width_at_300_K_eV": 0.89}}}, "DD-RSH-CAM": {"method": {"name": "DD-RSH-CAM supercell at one k-point, with the atoms relaxed from where r²SCAN left them after a search in PBEsol, and corrected for its size, with r²SCAN's changes of energy in a larger supercell of 280 atoms", "program": "Our DFT code, after the semilocal runs in VASP 6.6.1, with our own scripts for the search, the relaxations and the size correction", "known_error": "As it's run here, this method wasn't tested against measurement for this sort of defect."}, "values": {"host_band_gap_eV": 5.56, "stable_charges": [1, 0, -1], "transition_levels": [{"charges": "+1/0", "above_valence_band_eV": 1.74, "below_conduction_band_eV": 3.82}, {"charges": "0/-1", "above_valence_band_eV": 4.1, "below_conduction_band_eV": 1.46}], "capture_of_a_carrier": {"charge_before": 1, "captures": "electron", "zero_phonon_line_eV": 3.82, "mean_phonon_energy_meV": 111, "huang_rhys_factor": 11.2, "classical_barrier_to_nonradiative_capture_eV": 1.35, "emission_peak_if_radiative_eV": 2.58, "emission_width_at_300_K_eV": 0.88}}}}, "formation_energy_from_the_elements_in_mid_gap": {"about": "The guest comes from its element at 0 K, and any atom that it replaces returns to its own, so no compound limits their chemical potentials. The Fermi level is in the middle of HSE06's gap, and each method has its own lowest charge there. The elements have r²SCAN's structures and magnetic orders in each method, but for weak moments and moves worth under 0.05 eV, and any change that r²SCAN found in a larger supercell is added in each. Unless it's noted otherwise, the r²SCAN and rev-vdW-DF2 values are VASP's, shifted by our DFT code's difference from it on single points in r²SCAN. The HSE06 value comes from the same code and supercells as its levels, with no dispersion forces. The rev-vdW-DF2 value comes from single points in VASP on r²SCAN's structures and spins, at each charge within 0.5 eV of the lowest in r²SCAN. HSE06's and rev-vdW-DF2's formation energies haven't been checked against measurements.", "r²SCAN": {"program": "VASP, shifted towards our DFT code", "charge": 0, "energy_eV": 4.95}, "HSE06": {"program": "our DFT code", "charge": 0, "energy_eV": 5.04, "by_charge_with_fermi_level_at_valence_band_top_eV": {"+1": 3.49, "0": 5.04, "−1": 8.95}}, "rev-vdW-DF2": {"program": "VASP, shifted towards our DFT code", "charge": 0, "energy_eV": 5.05}, "agreement": {"on_the_sign": "they agree", "spread_eV": 0.1, "spread_as_percent_of_the_mean_size": 2}}, "explaining_quantities": {"about": "These are for the first supercell, and the charges that came out stable, except those whose energy is only an estimate. Each functional relaxes from the last one's structure, and stops once it's predicted to gain under 8 meV more (16 in r²SCAN, after its first step), so distances may be a few hundredths of an Å off its own minimum, or still the last one's. One k-point can split bonds that should be equal, by as much as 6% for a soft centre in a narrow gap, and so a splitting of that size doesn't show a real distortion. A guest's move off its site may be false too. Orbitals are Kohn–Sham ones at the supercell's one k-point, which misses the band edges, and count from that functional's own valence-band top with no correction for the cell's charge, so they aren't transition levels. The nearest atoms needn't all be bonded.", "host_band_edges_on_r²SCAN's_structure_with_the_mean_potentials_aligned": {"r²SCAN": {"valence_band_top_eV": 0.0, "conduction_band_bottom_eV": 4.33}, "HSE06": {"valence_band_top_eV": -0.6, "conduction_band_bottom_eV": 4.7}}, "host_static_permittivity_in_r²SCAN_principal_values": [5.8, 5.8, 5.8], "r²SCAN": {"moments_and_shares": "within VASP's atomic spheres", "by_charge": {"+1": {"nearest_atoms_Å": {"C": [1.15, 1.16, 1.69, 1.71]}, "largest_move_of_a_host_atom_Å": 0.22, "the_cell's_moment_μB": 0, "highest_filled_orbital": {"eV": -0.38, "percent_on_the_guest": 0}, "lowest_empty_orbital": {"eV": 2.39, "percent_on_the_guest": 6}}, "0": {"no_atom_moved_in_this_functional": true, "nearest_atoms_Å": {"C": [1.13, 1.13, 1.99, 1.99]}, "largest_move_of_a_host_atom_Å": 0.36, "the_cell's_moment_μB": 1, "moment_on_the_guest_μB": 0.04, "highest_filled_orbital": {"eV": 1.37, "percent_on_the_guest": 8}, "lowest_empty_orbital": {"eV": 3.11, "percent_on_the_guest": 9}}, "-1": {"no_atom_moved_in_this_functional": true, "nearest_atoms_Å": {"C": [1.16, 1.16, 1.99, 1.99]}, "largest_move_of_a_host_atom_Å": 0.39, "the_cell's_moment_μB": 0, "highest_filled_orbital": {"eV": 3.1, "percent_on_the_guest": 7}, "lowest_empty_orbital": {"eV": 5.04, "percent_on_the_guest": 0}}}}, "HSE06": {"moments_and_shares": "Hirshfeld's and Voronoi's, in our DFT code", "by_charge": {"+1": {"nearest_atoms_Å": {"C": [1.15, 1.15, 1.69, 1.71]}, "largest_move_of_a_host_atom_Å": 0.22, "the_cell's_moment_μB": 0, "highest_filled_orbital": {"eV": -0.42, "percent_on_the_guest": 0}, "lowest_empty_orbital": {"eV": 3.4, "percent_on_the_guest": 10}}, "0": {"nearest_atoms_Å": {"C": [1.12, 1.12, 1.99, 2.0]}, "largest_move_of_a_host_atom_Å": 0.35, "the_cell's_moment_μB": 1, "moment_on_the_guest_μB": 0.05, "highest_filled_orbital": {"eV": 1.5, "percent_on_the_guest": 13}, "lowest_empty_orbital": {"eV": 3.98, "percent_on_the_guest": 12}}, "-1": {"nearest_atoms_Å": {"C": [1.16, 1.16, 1.99, 1.99]}, "largest_move_of_a_host_atom_Å": 0.39, "the_cell's_moment_μB": 0, "highest_filled_orbital": {"eV": 3.32, "percent_on_the_guest": 12}, "lowest_empty_orbital": {"eV": 6.04, "percent_on_the_guest": 0}}}}, "DD-RSH-CAM": {"moments_and_shares": "Hirshfeld's and Voronoi's, in our DFT code", "by_charge": {"+1": {"nearest_atoms_Å": {"C": [1.15, 1.15, 1.69, 1.71]}, "largest_move_of_a_host_atom_Å": 0.22, "the_cell's_moment_μB": 0, "highest_filled_orbital": {"eV": -0.43, "percent_on_the_guest": 0}, "lowest_empty_orbital": {"eV": 3.81, "percent_on_the_guest": 10}}, "0": {"nearest_atoms_Å": {"C": [1.12, 1.12, 1.99, 2.0]}, "largest_move_of_a_host_atom_Å": 0.35, "the_cell's_moment_μB": 1, "moment_on_the_guest_μB": 0.05, "highest_filled_orbital": {"eV": 1.45, "percent_on_the_guest": 13}, "lowest_empty_orbital": {"eV": 4.38, "percent_on_the_guest": 12}}, "-1": {"nearest_atoms_Å": {"C": [1.15, 1.16, 1.99, 1.99]}, "largest_move_of_a_host_atom_Å": 0.39, "the_cell's_moment_μB": 0, "highest_filled_orbital": {"eV": 3.28, "percent_on_the_guest": 12}, "lowest_empty_orbital": {"eV": 6.32, "percent_on_the_guest": 0}}}}}, "structure": {"host": {"relaxed_in": "r²SCAN", "relaxed_by": "our DFT code", "origin_choice": 2, "cell": {"a": 3.56}, "sites": [["C", "8a", 0.125, 0.125, 0.125]], "starting_structure": "a measured one from the Crystallography Open Database"}, "defect_in_r²SCAN": {"supercell_vectors_Å": [[7.119, -7.119, 0.0], [7.119, 0.0, 7.119], [0.0, -7.119, 7.119]], "the_16_nearest_atoms_from_the_guest_by_charge_Å": {"+1": [["C", -0.97, 0.15, -0.59], ["C", 0.17, -1.01, 0.55], ["C", 0.99, 0.01, 1.37], ["C", 0.04, 0.96, -1.41], ["C", -1.76, 0.95, 0.41], ["C", 0.97, -1.79, -0.46], ["C", 0.94, 1.81, -0.47], ["C", 1.84, 0.91, 0.42], ["C", -0.84, -1.77, 1.33], ["C", -0.83, 1.81, 1.3], ["C", -1.74, -0.87, -1.37], ["C", 0.06, 0.91, 2.21], ["C", 1.83, -0.86, -1.35], ["C", 0.93, 0.03, -2.26], ["C", 0.05, 2.7, 0.42], ["C", 2.73, 0.02, -0.47]], "0": [["C", -0.65, 0.65, 0.66], ["C", 0.65, -0.66, -0.65], ["C", -1.38, 1.38, -0.41], ["C", 1.38, 0.41, -1.38], ["C", 0.41, 1.38, 1.39], ["C", -0.41, -1.39, -1.38], ["C", -1.38, -0.42, 1.39], ["C", 1.38, -1.39, 0.42], ["C", 0.44, 1.31, -2.21], ["C", -0.45, 2.21, -1.32], ["C", 2.22, 1.31, -0.44], ["C", -2.22, 0.44, -1.31], ["C", 1.32, 2.21, 0.45], ["C", -1.32, -0.45, -2.21], ["C", 2.22, -0.45, 1.32], ["C", -2.22, -1.33, 0.45]], "-1": [["C", -0.66, 0.67, 0.67], ["C", 0.66, -0.68, -0.67], ["C", -1.38, 1.38, -0.4], ["C", 1.38, 0.4, -1.38], ["C", -1.38, -0.4, 1.38], ["C", 0.4, 1.38, 1.38], ["C", 1.38, -1.39, 0.4], ["C", -0.4, -1.39, -1.38], ["C", -2.21, 0.44, -1.32], ["C", 2.21, 1.31, -0.44], ["C", 0.45, 1.32, -2.21], ["C", -2.21, -1.32, 0.45], ["C", -0.45, 2.21, -1.32], ["C", 2.21, -0.45, 1.32], ["C", -1.32, -0.45, -2.21], ["C", 1.32, 2.21, 0.45]]}}}, "notes": {"on all the methods": ["Charges from +1 to −1 were calculated, in a supercell of 128 atoms whose images lie 10.1 Å apart. There, at one mean-value k-point, away from Γ, VASP relaxed 88 defect structures with PBEsol, and then, with r²SCAN, the best at each charge that the defect held. A relaxation stops, often at its first step in the second functional, once it is predicted to gain under 4 meV more in the first or 8 meV in the second (16 after its first step), and that gain is counted. One that runs out of steps may have up to 50 meV left. The size correction (after Kumagai and Oba) uses a static permittivity of 5.8. Of the structures in PBEsol, 72 began from random places, at charges of +1, 0 and −1. An earlier best structure at each such charge was also relaxed further in PBEsol, towards a tolerance of 0.2 meV. Where PBEsol left other forms near the best there, the lowest few were relaxed in r²SCAN too. Last, two in PBEsol began from the best structure of a nearby charge. That stage, with its finds carried to nearby charges, lowered the first supercell's own state by 0.12 eV at +1. Since the first supercell's size can decide between close structures, two more of them, at a charge of +1, were relaxed in r²SCAN in a larger one too. No clearly lower state came of that.", "Only the nearest neighbours are listed, so longer bonds may be left out.", "Every value leaves out spin–orbit coupling, which in r²SCAN hardly changes the host's gap.", "The host was relaxed with its symmetry kept. On a coarser k-mesh that both codes took, VASP's gap with the supercell's PAW files differs from our DFT code's in HSE06 by −0.018 eV (−0.3%), and in DD-RSH-CAM by −0.009 eV (−0.2%).", "DD-RSH-CAM's share of exact exchange comes from the electronic permittivity in r²SCAN, and wasn't made self-consistent. Fitted to the screening in the random-phase approximation on r²SCAN's bands, its inverse range is 1.68 Å⁻¹.", "The search can still miss a lower structure. In 91 settled defects of a random sample, twelve further random starting structures at each charge that they held lowered the least energy at some Fermi level by over 0.1 eV in 11, in r²SCAN's first supercell. The median of those falls was 0.4 eV (17% of the gap), and the largest 1.9 eV. Counting unstable charges too, 27 of 424 states fell by over 0.1 eV. This record's search had one more round than was tested there, and how often that still misses a structure wasn't measured.", "At a charge of +1, the search's last stage replaced its earlier state, for a gain of under 0.5 eV. That earlier state could still be the lower in a larger supercell or a hybrid.", "To scale any error here, 0.1 eV is 1.9% of this crystal's gap in HSE06. The tests and other runs of ours that the methods' notes cite mostly used earlier builds of the programs."], "on r²SCAN": ["Aligned by the mean electrostatic potential, HSE06's valence-band top lies 0.60 eV below r²SCAN's, and its conduction-band bottom 0.38 eV above r²SCAN's, whose gap is 4.33 eV with the supercell's settings. Unless it is said below, a deep level stays put while those edges move, so its depth changes by that edge's shift.", "With r²SCAN, VASP also relaxed the states that are stable or nearly so in a larger supercell, of 280 atoms whose images lie 12.8 Å apart, and corrected them likewise. That changed their energies by +0.03 eV at +1, −0.07 eV at 0 and −0.12 eV at −1. The results include those changes, while the structures and the relaxation that follows a capture are the first cell's. Any other charge takes the change of the nearest one that was repeated. Counting from the valence-band top, the first cell alone gave (+1/0) at 1.62 eV; (0/−1) at 3.99 eV.", "At a charge of +1, it has 2 C at 1.15 Å. At a charge of 0, with one unpaired electron and 69% of the atoms' spin on two C, it has 2 C at 1.13 Å. At a charge of −1, it has 2 C at 1.16 Å.", "That makes the band 0.87 eV wide at half its height in the cold, and 0.89 eV at 300 K. The two states' parabolas cross 1.3 eV up, which is the classical barrier to capture without light. Any error in HSE06's gap passes into these energies. Stiff modes rule the phonons' mean energy, so the Huang–Rhys factor is a lower bound. In our tests of an earlier version of this method in GaN, emission peaks were 0.15 to 0.9 eV too low, or 4 to 26% of its gap.", "H is bonded at −1 as it is at +1, so it isn't a hydride there, and the two electrons are on the host.", "H₂ is taken as no richer than at 1000 K and 1 bar, and all else is at 0 K.", "HSE06 often makes so wide a gap too narrow, by a few tenths of an eV or, in the widest, by over 2 eV, so levels may lie further from one edge or both than is given, and one just inside the true gap may be missed. The edges' error also passes into the formation energies of charged states, and of those with a shallow or localised carrier.", "The chemical potentials rest on energies at 0 K in r²SCAN, by our DFT code, of the elements, the host and any competing phases, each relaxed within its symmetry and searched for lower magnetic states in small cells. Those phases were picked from lists of known and predicted crystals by earlier calculations and learned potentials' estimates, so one may have been missed. Unmeasured cells that seem to be only the host with a little of the guest weren't counted."], "on HSE06": ["Our DFT code then relaxed the perfect cell and four of the defect's structures in HSE06, on the same lattice. The perfect cell's atoms hardly moved. The valence-band top is the perfect cell's highest level, moved by HSE06's step from its k-point to the true top, and the gap of 5.3 eV is HSE06's by our DFT code.", "At each structure's end our DFT code searched for a lower electronic state, with the net spin free. The atoms were held in that search, so it can miss a state that is lower only once they have moved. For the states that count it found none more than 0.03 eV lower.", "With r²SCAN, VASP also relaxed the states that are stable or nearly so in a larger supercell, of 280 atoms whose images lie 12.8 Å apart, and corrected them likewise. That changed their energies by +0.03 eV at +1, −0.07 eV at 0 and −0.12 eV at −1. HSE06 wasn't run in that cell, and its energies at those charges are given the same changes. Any other charge takes the change of the nearest one that was repeated.", "As the Fermi level rises through the gap, the defect's charge goes from +1 to 0, then −1. (+1/0) lies 1.54 eV above the valence-band top and 3.75 eV below the conduction-band bottom. (0/−1) lies 3.91 eV above the valence-band top and 1.39 eV below the conduction-band bottom.", "Counting from the valence-band top, the study from r²SCAN's energies, in the same gap, has (+1/0) at 1.52 eV; (0/−1) at 3.94 eV.", "At a charge of +1, it has 2 C at 1.15 Å. At a charge of 0, with one unpaired electron and 60% of the atoms' spin on two C, it has 2 C at 1.12 Å. At a charge of −1, it has 2 C at 1.16 Å.", "The defect's own relaxation in HSE06 gained 0.01 eV at +1, 0.00 eV at 0 and 0.00 eV at −1.", "From H₂ gas at 1000 K and 1 bar, whatever else that would form, H⁺ costs 4.20 eV with the Fermi level at the valence-band top.", "At a charge of +1 the defect can capture an electron from the conduction-band bottom, which frees 3.75 eV. The atoms then move, by 1.0 amu^½ Å in mass-weighted distance, and give 1.29 eV to phonons, so the emission peaks at 2.47 eV. By the forces that set off that motion, the phonons' mean energy is 108 meV, and so the Huang–Rhys factor is 12. That makes the band 0.88 eV wide at half its height in the cold, and 0.89 eV at 300 K. The two states' parabolas cross 1.2 eV up, which is the classical barrier to capture without light. Any error in HSE06's gap passes into these energies. Stiff modes rule the phonons' mean energy, so the Huang–Rhys factor is a lower bound. This hybrid's light, as it's calculated here, wasn't checked against measurement.", "HSE06 often makes so wide a gap too narrow, by a few tenths of an eV or, in the widest, by over 2 eV, so levels may lie further from one edge or both than is given, and one just inside the true gap may be missed."], "on DD-RSH-CAM": ["Our DFT code then relaxed the perfect cell and four of the defect's structures in DD-RSH-CAM, on the same lattice. The perfect cell's atoms hardly moved. The valence-band top is the perfect cell's highest level, moved by DD-RSH-CAM's step from its k-point to the true top, and the gap of 5.6 eV is DD-RSH-CAM's by our DFT code. DD-RSH-CAM's share of exact exchange falls from 100% at short range to 17% at long range, which is the inverse of the crystal's electronic permittivity, and is half way between at 0.3 Å.", "At each structure's end our DFT code searched for a lower electronic state, with the net spin free. The atoms were held in that search, so it can miss a state that is lower only once they have moved. For the states that count it found none more than 0.03 eV lower.", "With r²SCAN, VASP also relaxed the states that are stable or nearly so in a larger supercell, of 280 atoms whose images lie 12.8 Å apart, and corrected them likewise. That changed their energies by +0.03 eV at +1, −0.07 eV at 0 and −0.12 eV at −1. DD-RSH-CAM wasn't run in that cell, and its energies at those charges are given the same changes. Any other charge takes the change of the nearest one that was repeated.", "As the Fermi level rises through the gap, the defect's charge goes from +1 to 0, then −1. (+1/0) lies 1.74 eV above the valence-band top and 3.82 eV below the conduction-band bottom. (0/−1) lies 4.10 eV above the valence-band top and 1.46 eV below the conduction-band bottom.", "Counting from the valence-band top, the study from r²SCAN's energies, in HSE06's gap of 5.3 eV, has (+1/0) at 1.52 eV; (0/−1) at 3.94 eV.", "At a charge of +1, it has 2 C at 1.15 Å. At a charge of 0, with one unpaired electron and 61% of the atoms' spin on two C, it has 2 C at 1.12 Å. At a charge of −1, it has 2 C at 1.15 Å.", "The defect's own relaxation in DD-RSH-CAM gained 0.01 eV at +1, 0.01 eV at 0 and 0.01 eV at −1.", "From H₂ gas at 1000 K and 1 bar, whatever else that would form, H⁺ costs 4.01 eV with the Fermi level at the valence-band top.", "At a charge of +1 the defect can capture an electron from the conduction-band bottom, which frees 3.82 eV. The atoms then move, by 1.0 amu^½ Å in mass-weighted distance, and give 1.24 eV to phonons, so the emission peaks at 2.58 eV. By the forces that set off that motion, the phonons' mean energy is 111 meV, and so the Huang–Rhys factor is 11. That makes the band 0.87 eV wide at half its height in the cold, and 0.88 eV at 300 K. The two states' parabolas cross 1.3 eV up, which is the classical barrier to capture without light. Any error in DD-RSH-CAM's gap passes into these energies. The two charges' structures weren't found in matching places and orientations, and copies that are alike in the crystal can differ in energy in this supercell at its one k-point. So the final state was relaxed again from its copy nearest the initial structure, and ended 0.05 eV higher. The forces lead towards that copy, so the relaxation and distance above are to it. Stiff modes rule the phonons' mean energy, so the Huang–Rhys factor is a lower bound. This hybrid's light, as it's calculated here, wasn't checked against measurement."]}, "run_times": ["HSE06 single point, with a search for lower states, in our DFT code, 2 runs (128 to 129 atoms): 159 to 217 s each on 8 vCPUs (AMD EPYC).", "HSE06 relaxation, with a search for lower states, in our DFT code, 6 runs (128 to 129 atoms): 83 to 932 s each on 8 vCPUs (AMD EPYC, Intel Xeon).", "HSE06 band edges of the host in our DFT code (2 atoms): 4 s on 16 vCPUs (AMD EPYC).", "DD-RSH-CAM single point, with a search for lower states, in our DFT code, 2 runs (128 to 129 atoms): 253 to 273 s each on 8 vCPUs (AMD EPYC).", "DD-RSH-CAM relaxation, with a search for lower states, in our DFT code, 6 runs (128 to 129 atoms): 114 to 957 s each on 8 vCPUs (AMD EPYC, Intel Xeon).", "DD-RSH-CAM band edges of the host in our DFT code (2 atoms): 5 s on 16 vCPUs (AMD EPYC).", "HSE06 single point of a reference in our DFT code (2 atoms): 5 s on 8 vCPUs (AMD EPYC).", "DD-RSH-CAM single point of a reference in our DFT code (2 atoms): 6 s on 8 vCPUs (AMD EPYC).", "r²SCAN single point, with a search for lower states, in our DFT code, 4 runs (128 to 129 atoms): 32 to 54 s each on 8 vCPUs (AMD EPYC).", "r²SCAN single point of a reference in our DFT code (2 atoms): 4 s on 8 vCPUs (AMD EPYC).", "G₀W₀ of the host in our DFT code (2 atoms): 4 s on 32 vCPUs (AMD EPYC).", "G₀W₀ of a doped supercell in our DFT code, 2 runs (129 atoms): 41 to 81 s each on 16 vCPUs (AMD EPYC)."]}